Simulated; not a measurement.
{"formula": "SrCaAsBr", "space_group": "R3m", "property": "orbital make-up of the electronic states", "method": {"name": "r²SCAN+rVV10, with Löwdin's projections of the states", "program": "our DFT code", "known_error": "In our tests on 61 crystals, our DFT code and VASP agreed within 0.05 eV on a centre and 1 point on a share nine times in ten, but another choice of orbitals often changes a share by 10 to 60% of itself, and typically moves a centre by 0.1 eV, or by 0.3 for an early metal's d and 0.7 for a metal's p."}, "notes": ["Our DFT code projects the states on free atoms' orbitals, made orthogonal by Löwdin's method, and our own script averages over energy, so counts and shares are approximate.", "A shell's centre is the mean energy of the middle 80% of its filled states, over all its element's atoms, and its marks are the means around their 10% and 90% points. Its count includes its share of the bonds, so a formally empty shell has one too.", "Energies are from the valence-band top, and states are counted down to −17 eV. A shell may have gaps between its marks, so its centre is a mean and needn't be a level. Weight in a distant band can pull a mark far out, and the centre too.", "The shares of the highest filled and the lowest empty state are means over any states that are degenerate with them. Those within 0.3 eV can differ, since a flatter band nearby can outweigh that state.", "The rest of the states lies in shells that aren't named, such as most elements' outer s, or in no orbital, as between the atoms. Most metals' empty p shells aren't projected on, so their neighbours' counts and shares take in part of that weight.", "The empty d shells of Sr and Ca are projected on for the shares, and not for the counts.", "The d shells of Sr and Ca are wide enough to take in part of the neighbours' states, so their weight in the filled states can be too high.", "These states are calculated without spin–orbit coupling, which would split Br 4p.", "The remaining notes are on the crystal's structure and ground state.", "The gap in r²SCAN+rVV10 is typically 20 to 30% too narrow, by our tests."], "structure": {"cell": {"a": 4.411, "c": 21.48}, "sites": [["Sr", "3a", 0, 0, 0], ["Ca", "3a", 0, 0, 0.4747], ["As", "3a", 0, 0, 0.7433], ["Br", "3a", 0, 0, 0.2361]], "relaxed_in": "r²SCAN+rVV10", "starting_structure": "a calculated one from the Alexandria database"}, "values": {"filled_shells": {"As 4s": {"electrons_per_atom": 1.8, "centre_eV": -8.89, "lower_mark_eV": -9.1, "upper_mark_eV": -8.7}, "As 4p": {"electrons_per_atom": 5.0, "centre_eV": -0.76, "lower_mark_eV": -1.5, "upper_mark_eV": -0.2}, "Br 4p": {"electrons_per_atom": 5.7, "centre_eV": -4.55, "lower_mark_eV": -5.0, "upper_mark_eV": -4.2}}, "shares_within_0.3_eV_of_the_valence_band_top_percent": {"As 4p": 71, "Ca 3d": 14, "Sr 4d": 13, "Br 4p": 1, "the rest": 2}, "shares_within_0.3_eV_of_the_conduction_band_bottom_percent": {"Sr 4d": 52, "Ca 3d": 39, "As 4p": 1, "Br 4p": 1, "the rest": 6}, "shares_of_the_highest_filled_state_percent": {"As 4p": 69, "Ca 3d": 15, "Sr 4d": 12, "Br 4p": 3, "the rest": 1}, "shares_of_the_lowest_empty_state_percent": {"Sr 4d": 55, "Ca 3d": 40, "the rest": 5}}, "ground_state": {"method": "r²SCAN+rVV10", "program": "our DFT code", "energy_above_hull_meV_per_atom": 12, "magnetic_order": "none"}, "run_times": {"this_property": ["Our DFT code, r²SCAN+rVV10 single point with density of states, 2 runs (4 atoms, 7×7×7 k-mesh, 15×15×15 k-mesh for the density of states): 23 to 24 s each on 16 vCPUs (Intel Xeon).", "Of these, the runs added for the analysis of the shells (methods run: r²SCAN+rVV10) used 6.4 vCPU-minutes.", "Of these, the runs added for the analysis of the band edges (methods run: r²SCAN+rVV10) used 6.1 vCPU-minutes.", "A calculation may also rest on runs that weren't added for it."]}}